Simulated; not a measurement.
{"formula": "K3Zn2HF6", "space_group": "I4/mmm", "property": "relaxed structure and formation energy", "method": {"name": "r²SCAN", "program": "dft", "known_error": "On oxides and halides in our tests, it missed measured formation enthalpies by 0.07 eV per atom and volumes by 1% on average. Its competing phases and elements may have used any of our builds. Put on one zero, their energies agreed within 0.13 meV per atom in nine of ten, but about one magnetic run in fifty ended in another state."}, "notes": ["A learned potential took the relaxation's first steps, and DFT finished it. No distortion of lower symmetry was looked for, except any that an order of spins or orbitals brings, so the crystal may be unstable against one.", "The hull is built from a list of measured and predicted phases of these elements, in the same method. Most of those were relaxed by a learned potential and then loosely by DFT, which in a few left the potential's cell as it was.", "A label such as K1 counts that element's sites, in the structure's order.", "The formation energy is relative to bcc K, hcp Zn, H₂ molecules and F₂ molecules.", "Our list of phases has no other structure of this formula, so none was compared.", "The gap of a halide in r²SCAN is typically 25 to 35% too narrow, by our tests."], "values": {"formation_energy_eV_per_atom": -2.487, "energy_above_hull_meV_per_atom": 28, "cohesive_energy_eV_per_atom": 3.58, "band_gap_eV": 3.84, "gap_is_direct": false, "least_direct_gap_eV": 5.27, "density_g_per_cm3": 3.53, "volume_Å3_per_atom": 14.22, "magnetic_order": "none", "dimensions_of_bonding": 3, "is_polar": false, "nearest_neighbours_Å": {"Zn–H": 1.74, "Zn–F": 1.99, "K–F": 2.6}, "neighbours": {"K1": "8 F at 2.74 Å and 4 H at 2.93 Å [KF₈H₄ cuboctahedron]", "K2": "9 F (1 at 2.60, 4 at 2.76 and 4 at 2.93 Å)", "Zn": "1 H at 1.74 Å and 5 F (1 at 1.99 and 4 at 2.07 Å) [ZnHF₅ octahedron]", "H": "2 Zn at 1.74 Å (180° apart) and 4 K at 2.93 Å", "F1": "1 Zn at 1.99 Å and 5 K (1 at 2.60 and 4 at 2.93 Å)", "F2": "2 Zn at 2.07 Å (176° apart) and 4 K (2 at 2.74 and 2 at 2.76 Å)"}, "shortest_distances_of_other_pairs_Å": {"K–Zn": 3.4, "Zn–Zn": 3.47, "K–K": 3.63}, "lowest_mixture_of_other_formulas": [{"formula": "K2ZnF4", "space_group": "I4/mmm", "share_of_atoms": 0.875, "formation_energy_eV_per_atom": -2.874, "structure_is_from": "the Materials Project"}, {"formula": "H2", "share_of_atoms": 0.083}, {"formula": "Zn", "share_of_atoms": 0.042}], "energy_above_that_mixture_meV_per_atom": 28}, "structure": {"cell": {"a": 4.141, "c": 19.905}, "sites": [["K", "2a", 0, 0, 0], ["K", "4e", 0, 0, 0.1822], ["Zn", "4e", 0, 0, 0.4128], ["H", "2b", 0, 0, 0.5], ["F", "4e", 0, 0, 0.3127], ["F", "8g", 0, 0.5, 0.0904]], "relaxed_in": "r²SCAN", "before_relaxation": {"source": "a calculated one, made by putting other elements into a structure from the Materials Project or the Crystallography Open Database and relaxing it with the learned potential PET-OMat", "space_group": "I4/mmm", "cell": {"a": 4.249, "c": 20.079}, "sites": [["K", "2a", 0, 0, 0], ["K", "4e", 0, 0, 0.1824], ["Zn", "4e", 0, 0, 0.4132], ["H", "2b", 0, 0, 0.5], ["F", "4e", 0, 0, 0.3127], ["F", "8g", 0, 0.5, 0.0899]]}}, "notes_on_the_results": {"notes": ["Through its 1 H and 5 F, Zn shares corners with 5 Zn (Zn–H/F–Zn 176 to 180°). That count leaves out K.", "No moments survive from a start with parallel spins.", "The band gap is indirect, from the zone-boundary point k = (0.5, 0.5, 0.5) to the zone-boundary point k = (0, 0, 1). The least direct gap lies at the zone-boundary point k = (0, 0, 1). Here k is in the reciprocal axes of the conventional cell."]}, "run_times": {"relaxation_and_ground_state": ["The learned potential PET-MAD, first guess at the structure, which DFT may not use (12 atoms): 10 s on 4 vCPUs (AMD EPYC).", "r²SCAN single point, 2 runs (12 atoms): 5 s (243 k-points) and 9 s (64 k-points, spin-polarised) on 4 vCPUs.", "r²SCAN relaxation (12 atoms, 64 k-points, 3 steps): 8 s on 4 vCPUs (Intel Xeon Platinum 8375C).", "r²SCAN single point with band energies (12 atoms, 64 k-points, bands at 56 k-points): 7 s on 16 vCPUs (AMD EPYC).", "r²SCAN single point with band energies (12 atoms, 64 k-points, bands at 7 k-points): 4 s on 4 vCPUs (Intel Xeon 6975P-C).", "Together these used 4.3 vCPU-minutes."]}}